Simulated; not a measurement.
{"film": "amorphous InGaZnO₄", "defect": "an oxygen vacancy", "method": "Plane-wave PAW DFT in VASP 6.6.1, with the potentials In_d, Ga_d_GW, Zn, O and H, at 450 eV, in a periodic amorphous cell of about 72 metal atoms, made self-consistent at the one k-point (¼, ¼, ¼). Each run begins with a rough one in PBEsol, which in a charged cell gives a BRMIX warning, as it starts from neutral atoms. Every run is a single point at a structure that r²SCAN relaxed in our DFT code, in a cell that a learned potential had quenched. A defect's structure is a minimum from a search about one site. It needn't be the lowest there, nor its charge the stable one. The cell has one defect for about 100 O, and a uniform background cancels any charge. Its O are matched to the perfect film's by the least movement, which also names any vacant site, and a distance from the defect is from the nearest of that site and its H. r²SCAN and LAK are meta-GGAs, and HSE06 is a screened hybrid. A shift is a core electron's binding energy, as XPS sees it, less its element's mean in the perfect cell. An initial-state shift has no hole, and is that of the depth of r²SCAN's 1s level, for the metals too. A shift with the hole comes from the cost in total energy of taking an electron from one atom's O 1s, In 3d, Ga 2p or Zn 2p shell and out of the cell, while the valence electrons relax, without spin, and the atoms and the other core electrons are held. That cost less the 1s level's depth is set against its mean over eight O, or two atoms of that metal, drawn at random from the perfect cell, and the difference is added to the initial-state shift. A defect's cell is aligned with the perfect one on the levels of the half of the atoms that lie furthest from the defect. The atoms described are any hydroxyl's O, the nearest metal to any H on metal and, where electrons are trapped, the nearby metal or pair of metals whose spheres gain most s electrons in r²SCAN. Beside an H, those must also match the metals that hold the electrons in our DFT code. If that leaves no O or no metal, the most changed one is added, which is that within 4 Å whose 1s level the defect moves most, up or down. In, Ga and Zn count as bonded to O within 2.65, 2.35 and 2.5 Å, and to H within 2.45, 2.2 and 2.25, and H to O within 1.3.", "film's_making": "The film is modelled by 8 cubic, periodic and stoichiometric cells of 168 atoms, with no surface and no hydrogen of their own. A learned potential cooled each from a melt, at 10 K/ps from 1,900 to 700 K, at no pressure. r²SCAN relaxed the cells to zero pressure, though a cube keeps a shear stress of about 1 GPa, and aged them: it put a vacancy (neutral, and +2) or a proton at each O, or a hydride beside each metal atom, relaxed, undid that and relaxed again, and kept any form that was over 0.04 eV lower with no O–O or metal–metal bond. A wider search can still find lower ones. A sputtered or ALD film isn't made so, and its structure may differ.", "known_errors": "An initial-state shift can have the wrong sign beside a defect: in our first 450 or so defects, r²SCAN's hole added 0.4 to 1.0 eV at a hydroxyl, and took 0.3 to 1.0 eV from a metal with trapped electrons, 0.2 ± 0.1 from a hydride's metal and 0.1 ± 0.2 from an O beside a vacancy. Beside a charged defect that was alone, with no free carriers, the shifts would be roughly 0.2 eV higher for each positive charge and lower for each negative one, which can be 100% of them, and that isn't added. The few drawn atoms leave the zero of the shifts with a hole unsure by about 0.04 eV, or 8% of a shift of 0.5 eV. In five defects' cells, a cutoff of 600 eV or four k-points moved r²SCAN's shifts by at most 0.01 eV, or 2% of their mean size. Between gases, such shifts were within about 5% of those of PySCF with all electrons, though each metal had only two or three gases. No larger cell was tried, and no second code has repeated a film.", "lab_check": "Against hydroxyls' measured O 1s shifts in eight crystalline hydroxides and oxyhydroxides, r²SCAN's were 14% (0.16 eV) off on average, mostly too small, which passes our bar of 25%. LAK's and HSE06's were 12% off. In amorphous InGaZnO₄, ZnGa₂O₄ and ZnAl₂O₄, seven separations of O 1s from a metal's line, less the same in that metal's own oxide, were 92% (0.23 eV) off in r²SCAN, which misses that bar, though the sources themselves scatter by 0.1 to 0.3 eV. The shifts of metal–metal bonds in GaSe and InSe had the right sign and were 33% too small, but are too few for a test. No shift at a vacancy or a hydride was checked.", "series": "XPS shifts: oxygen vacancies in amorphous InGaZnO₄", "cell": {"name": "cell 4, site 130", "atoms_with_no_defect": "In24 Ga24 Zn24 O96", "side_Å": 12.96, "film's_density_g/cm³": 5.84}, "charge": "+2", "metals_about_the_vacant_site_in_the_perfect_film": "Ga2Zn", "atoms_within_4_Å_of_the_defect_or_described_below,_by_their_numbers_in_this_cell,_xyz_in_Å": "the vacant site: 0.00 0.00 0.00; O 154: -1.78 0.03 -0.06; Ga 29: -1.40 -1.24 -1.33; Zn 70: 2.25 0.50 -0.62; Ga 25: -1.59 0.39 1.74; O 118: 2.11 -0.21 1.27; O 159: -0.54 -2.49 -0.32; O 96: -0.25 1.59 2.29; Ga 47: 1.35 0.66 2.72; O 83: -1.40 2.82 -0.13; O 107: 1.68 0.98 -2.51; O 120: -1.14 -0.56 -3.01; O 143: 2.73 -1.36 -1.26; O 133: -1.83 -1.30 2.50; In 19: 1.42 -3.03 -0.87; Zn 59: -0.02 0.96 -3.33; Zn 57: -1.61 -2.81 1.23; In 21: -3.19 1.70 -0.30; Zn 66: -0.64 3.45 1.45; O 165: 3.19 2.11 -0.13; Ga 38: 2.92 -1.83 1.75; O 91: -3.14 1.39 1.91", "atoms": [{"line": "O 1s of atom 91", "is": "the most changed O within 4 Å", "neighbours_(and_how_many_O_each_metal_has)": "Ga at 1.85 Å (4 O), In at 2.19 Å (6 O), In at 2.23 Å (6 O), In at 2.63 Å (6 O)", "from_the_defect_Å": 3.93, "in_the_perfect_film": "Ga at 1.93 Å (5 O), In at 2.16 Å (6 O), In at 2.20 Å (6 O)", "moved_from_there_Å": 0.32, "initial-state_shift_in_r²SCAN_eV": 0.0, "of_which_the_change_from_the_perfect_film_eV": 0.47, "shift_with_the_hole_eV": {"r²SCAN": -0.1, "LAK": -0.07, "HSE06": -0.11}}, {"line": "Zn 2p of atom 70", "is": "the most changed metal within 4 Å", "neighbours": "O at 1.93, 2.02, 2.02 and 2.03 Å; nearest metal In at 2.94 Å", "from_the_defect_Å": 2.39, "in_the_perfect_film": "O at 1.95, 2.02, 2.13, 2.16 and 2.18 Å; nearest metal In at 3.16 Å", "moved_from_there_Å": 0.46, "initial-state_shift_in_r²SCAN_eV": 0.38, "of_which_the_change_from_the_perfect_film_eV": 0.8, "shift_with_the_hole_eV": {"r²SCAN": 0.45, "LAK": 0.44, "HSE06": 0.49}}], "other_atoms_within_4_Å": {"columns": "the atom (and its neighbours), its distance from the defect in Å, its initial-state shift in r²SCAN, and the change in that from the perfect film, in eV", "rows": ["O 154 (InGa2, was InGa3) 1.78 0.16 0.42", "Ga 29 (4 O) 2.29 0.37 0.48", "Ga 25 (4 O, was 5 O) 2.39 0.50 0.35", "O 118 (Ga2Zn, was InGa2Zn) 2.47 0.59 0.26", "O 159 (InGaZn) 2.56 0.24 0.38", "O 96 (Ga2Zn2) 2.80 1.06 0.46", "Ga 47 (4 O) 3.11 0.07 0.09", "O 83 (InGaZn) 3.15 -0.39 -0.10", "O 107 (InZn3) 3.17 0.66 0.33", "O 120 (In2GaZn) 3.27 0.54 0.17", "O 143 (In2GaZn) 3.30 0.22 0.20", "O 133 (Ga2Zn2) 3.36 1.00 0.30", "In 19 (5 O) 3.46 -0.22 0.01", "Zn 59 (3 O) 3.46 0.96 0.16", "Zn 57 (4 O) 3.46 0.27 0.26", "In 21 (6 O) 3.62 -0.18 0.00", "Zn 66 (4 O) 3.80 0.23 0.05", "O 165 (InGaZn) 3.83 0.11 0.29", "Ga 38 (4 O) 3.87 -0.03 0.07"]}, "initial-state_shifts_in_r²SCAN_of_the_cell's_95_O": {"mean_change_from_the_perfect_film_of_the_11_within_4_Å_eV": 0.29, "greatest_eV": {"here": 1.1, "at_the_same_sites_in_the_perfect_film": 1.13}, "number_over_+0.8_eV": {"here": 4, "at_the_same_sites_in_the_perfect_film": 1}}, "rough_addition_to_the_shifts_beside_the_defect_if_it_were_alone,_with_no_background_or_free_carriers,_as_a_point_charge_in_the_film's_calculated_static_permittivity_eV": 0.4, "mean_seconds_for_one_hole_on_16_vCPUs,_with_the_last_two_starting_from_r²SCAN's_orbitals": {"the start in PBEsol": 280, "r²SCAN": 434, "LAK": 588, "HSE06": 2642}, "run_times": ["r²SCAN ground state, with core levels and field gradients, in VASP, 2 runs (167 to 168 atoms): 936 to 1,881 s each on 16 vCPUs (AMD EPYC, Intel Xeon).", "single points with a core hole in r²SCAN, then LAK, then HSE06, in VASP, 2 runs (167 atoms): 3,166 to 4,724 s each on 16 vCPUs (AMD EPYC).", "LAK ground state, with core levels and field gradients, in VASP (167 atoms): 1,095 s on 16 vCPUs (Intel Xeon).", "HSE06 ground state, with core levels and field gradients, in VASP (167 atoms): 3,581 s on 16 vCPUs (Intel Xeon)."]}